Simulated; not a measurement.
{"formula": "Sr3Pd2Sn7", "space_group": "Cmmm", "property": "electric field gradients and quadrupole couplings", "method": {"name": "r²SCAN", "program": "our DFT code", "known_error": "In our tests on 74 crystals, 83 quadrupole couplings of various elements lay typically 10% from the measured ones, and within 25% four times in five, though small ones can be far off."}, "notes": ["The gradients are for atoms at rest. Vzz is the tensor's principal value of largest size. A coupling is the size of eQVzz/h, for the isotope's tabulated quadrupole moment Q (Stone, IAEA, INDC(NDS)-0833, 2021). A site's number counts its element's sites in the structure's order.", "Spin–orbit coupling is left out, which can move the gradients at and beside Sn. In our tests it moved some heavy elements' by next to nothing, and Bi's in Bi₂Se₃ by over half.", "The gradient at Pd is what is left of large parts that cancel. In our repeats of gradients over 0.3 × 10²¹ V/m² that passed our other checks, our DFT code's and VASP's sizes differed by over a quarter at 3 of 36 sites of Pd and 12 of 55 of Pt."], "caution": "Some of these results are doubtful; see the notes after them.", "values": {"sites": {"Sr1": {"Vzz_1e21_V_per_m2": 1.02, "asymmetry": 1.0, "isotope": "87Sr", "quadrupole_coupling_size_MHz": 7.5, "highest_NQR_line_MHz": 1.14}, "Sr2": {"Vzz_1e21_V_per_m2": -1.03, "asymmetry": 0.27, "isotope": "87Sr", "quadrupole_coupling_size_MHz": 7.58, "highest_NQR_line_MHz": 1.26}, "Pd": {"Vzz_1e21_V_per_m2": -2.16, "asymmetry": 0.01, "Vzz_axis": "along b (towards a neighbouring Sn)", "isotope": "105Pd", "quadrupole_coupling_size_MHz": 34.5, "highest_NQR_line_MHz": 10.3}, "Sn1": {"Vzz_1e21_V_per_m2": 12.6, "asymmetry": 0.09}, "Sn2": {"Vzz_1e21_V_per_m2": 10.5, "asymmetry": 0.04}, "Sn3": {"Vzz_1e21_V_per_m2": 19.0, "asymmetry": 0.2}, "Sn4": {"Vzz_1e21_V_per_m2": 15.1, "asymmetry": 0.36}}}, "structure": {"cell": {"a": 4.689, "b": 28.96, "c": 4.785}, "sites": [["Sr", "2a", 0, 0, 0], ["Sr", "4j", 0, 0.3187, 0.5], ["Pd", "4i", 0, 0.1299, 0], ["Sn", "2c", 0.5, 0, 0.5], ["Sn", "4i", 0, 0.2208, 0], ["Sn", "4i", 0, 0.4151, 0], ["Sn", "4j", 0, 0.0855, 0.5]], "relaxed_in": "r²SCAN", "starting_structure": "a calculated one from the Alexandria database"}, "ground_state": {"method": "r²SCAN", "program": "our DFT code", "energy_above_hull_meV_per_atom": 34, "magnetic_order": "none"}, "notes_on_the_results": {"notes": ["By Löwdin's projections, Pd's d orbitals hold 9.34 electrons, and dxy + dx²−y² − (dxz + dyz)/2 − dz² is −0.03, with z along the axis of Vzz. These counts move charge from anions to cations, so they compare only between sites with like neighbours, and to about 0.03 electron. A positive imbalance makes Vzz more positive, but uneven p orbitals, which aren't counted, often outweigh it.", "At Sr1, Sr2, Sn1, Sn2, Sn3 and Sn4, a coarser mesh of k-points may change the gradient by up to a quarter, or by 0.04 × 10²¹ V/m² where it is small.", "Where the asymmetry is near 1, Vzz's sign and axis say little."]}, "run_times": {"this_property": ["Our DFT code, r²SCAN single point with electric field gradients, 2 runs (12 atoms): 11 s (630 k-points) and 15 s (432 k-points) on 16 vCPUs (AMD EPYC).", "Our DFT code, r²SCAN single point (12 atoms, 432 k-points): 22 s on 16 vCPUs (AMD EPYC).", "Together these used 13 vCPU-minutes."]}}